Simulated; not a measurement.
{"formula": "Mg3AuGa", "space_group": "C2/m", "property": "plasma frequency and Fermi velocity", "method": {"name": "r²SCAN", "program": "The DFT code and BoltzTraP2 26.3.1", "known_error": "In our tests on 28 metals, its plasma frequencies missed the measured ones by 13% in the median and were mostly too high, most of all in the magnets Fe and FeSn, at 1.7 and 2.6 times the measured."}, "notes": ["BoltzTraP2 interpolated the bands from 6042 irreducible k-points. The sums over the Fermi surface are at 300 K, without spin–orbit coupling. The plasma frequency is Drude's, unscreened. All electrons are taken to have one mean free path λ, which isn't calculated. Correlations that make electrons heavier are left out."], "structure": {"cell": {"a": 9.732, "b": 4.391, "c": 9.655, "beta": 107.6}, "sites": [["Mg", "4i", 0.0967, 0, 0.3992], ["Mg", "4i", 0.2475, 0, 0.7527], ["Mg", "4i", 0.404, 0, 0.0946], ["Au", "4i", 0.1204, 0, 0.1187], ["Ga", "4i", 0.3886, 0, 0.3882]], "relaxed_in": "r²SCAN", "starting_structure": "a calculated one from the Alexandria database"}, "values": {"plasma_frequency_eV": 6.0, "rms_fermi_velocity_1e5_m_per_s": 9.18, "resistivity_times_mean_free_path_1e-16_ohm_m2": 13.6, "lowest_plasma_frequency_eV": 4.46, "highest_plasma_frequency_eV": 7.07, "resistivity_times_mean_free_path_along_best_axis_1e-16_ohm_m2": 10.7, "resistivity_times_mean_free_path_along_worst_axis_1e-16_ohm_m2": 21.9}, "ground_state": {"method": "r²SCAN", "program": "dft", "energy_above_hull_meV_per_atom": 69, "magnetic_order": "none"}, "notes_on_the_results": {"notes": ["The plasma frequency is 7.07 eV at 5° from [101], 6.18 along b and 4.46 at 5° from [10−1], with a root mean square of 6.00. On their own k-mesh, these sums have 0.32 states per eV and atom at the Fermi level.", "The resistivity times λ is 10.7 × 10⁻¹⁶ Ω m² at 6° from [101], 12.3 along b and 21.9 at 5° from [10−1], with a harmonic mean of 13.6."]}, "run_times": {"this_property": ["r²SCAN single point with band energies, 13 runs (10 atoms, 240 k-points): from 13 s (bands at 112 k-points) to 40 s (bands at 1,511 k-points) on 16 vCPUs (AMD EPYC), summing to 5.3 min.", "BoltzTraP2, band interpolation and Boltzmann transport, 4 runs (10 atoms, 6 bands): from 13 s (112 irreducible k-points) to 31 s (2,101 irreducible k-points) on 4 vCPUs, summing to 75 s.", "BoltzTraP2, band interpolation and Boltzmann transport (10 atoms, 6 bands, 6,042 irreducible k-points): 93 s on 32 vCPUs (Intel Xeon).", "Together these used 2.3 vCPU-hours."]}}